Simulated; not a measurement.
{"formula": "Sc2GaN", "space_group": "R-3m", "property": "vacancy", "of": {"defect": "Ga vacancy", "charge": 0}, "method": {"name": "r²SCAN supercell, relaxed in a fixed cell", "program": "dft", "known_error": "In 25 pure metals the vacancy's energy was 0.3 eV from the measured one on average and up to 1.1 eV off; no alloy or metallic compound was checked, and of magnetic compounds only two oxides, whose O vacancies were 0.3 and 0.9 eV too high."}, "notes": ["It is in a supercell of 48 atoms that repeats every 9.7 Å.", "In the compound the chemical potential of Ga is at most its element's, and wherever it is lower, the vacancy costs less by as much."], "caution": "Some of these results are doubtful; see the notes after them.", "structure": {"cell": {"a": 3.225, "c": 20.847}, "sites": [["Sc", "6c", 0, 0, 0.2258], ["Ga", "3a", 0, 0, 0], ["N", "3b", 0, 0, 0.5]], "relaxed_in": "r²SCAN", "starting_structure": "a guess, made by putting other elements into a known structure and scaling its cell"}, "values": {"formation_energy_with_its_atom_put_in_its_element_eV": 1.94, "the_same_with_no_atom_moved_eV": 1.99, "element_as": "α-Ga (space group Cmce)", "change_of_net_moment_muB": null}, "ground_state": {"method": "r²SCAN", "program": "dft", "energy_above_hull_meV_per_atom": 86, "magnetic_order": "none"}, "notes_on_the_results": {"notes": ["Relaxing moves the nearest atoms: 6 Sc by 0.01 Å inwards; 6 Ga by 0.08 Å outwards on average.", "A learned potential (PET-OMat) gave DFT its first guess, and found no other low minimum by pushing the atoms around this vacancy.", "It came out with a moment of 0.9 μB, which isn't settled, since r²SCAN gives false moments to some non-magnetic metals."]}, "run_times": {"this_property": ["The learned potential PET-OMat, relaxations of a supercell with a vacancy (47 atoms, 1 defect position): 42 s on 16 vCPUs (AMD EPYC).", "r²SCAN relaxation in a fixed cell, 3 runs (24 k-points, 4 steps): from 24 s (48 atoms) to 36 s (47 atoms, spin-polarised) on 16 vCPUs (Intel Xeon), summing to 93 s.", "r²SCAN single point, 4 runs (47 atoms, spin-polarised): from 27 s (24 k-points) to 2.5 min (192 k-points) on 16 vCPUs (Intel Xeon), summing to 4.4 min.", "r²SCAN single point, 2 runs (4 atoms): 4 s (288 k-points) and 25 s (2,304 k-points) on 4 vCPUs (Intel Xeon).", "Together these used 1.8 vCPU-hours.", "Its runs, timed or not, include those on the perfect crystal, but not any shared ones behind its element's energy."]}}